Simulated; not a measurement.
{"series": "Dopants on 6.25% of the Zn sites of ZnO (2.6×10²¹ cm⁻³)", "what_changes": "the dopant", "about": "These values are gathered from the members' own records, and the series may have further members that aren't given here. A pair of members is compared in the methods that have both. The methods disagree on it if two put it in opposite orders, each by more than any stated margin, and it's otherwise too close to tell if one is within that margin. Signs are counted likewise. A percentage is null where the mean size is within the margin. Agreement between methods doesn't show that they're right.", "quantities": [{"quantity": "free electrons for each dopant, with holes negative", "methods_and_checks": ["Plane-wave PAW calculations in VASP 6.6.1 (our patched build) of ordered supercells with the undoped lattice, on r²SCAN's structures (with rVV10 in a layered host), with no spin–orbit coupling. Our own script unfolds their bands onto the host's."], "members": [{"member": "Be", "HSE06": 0.0, "r²SCAN": 0.0, "LAK": 0.0}, {"member": "B", "note": "In HSE06, r²SCAN, TASK and LAK its effect on the Fermi level is uncertain. In HSE06, r²SCAN, TASK and LAK it mixes so much with the band that its mass is rough.", "HSE06": 1.0, "r²SCAN": 1.0, "LAK": 1.0}, {"member": "Mg", "HSE06": 0.0, "r²SCAN": 0.0, "LAK": 0.0}, {"member": "Al", "HSE06": 1.0, "r²SCAN": 1.0, "LAK": 1.0}, {"member": "Si", "note": "In HSE06, r²SCAN, TASK and LAK its effect on the Fermi level is uncertain.", "HSE06": 2.0, "r²SCAN": 2.0, "LAK": 2.0}, {"member": "P", "note": "It lowers its site's symmetry to the point group m. In HSE06, r²SCAN, TASK and LAK its effect on the Fermi level is uncertain. In HSE06 a band edge isn't well defined. In TASK it mixes so much with the band that its mass is rough.", "HSE06": 1.0, "r²SCAN": 1.0, "LAK": 1.0}, {"member": "Ca", "HSE06": 0.0, "r²SCAN": 0.0, "LAK": 0.0}, {"member": "Sc", "HSE06": 1.0, "r²SCAN": 1.0, "LAK": 1.0}, {"member": "Ti", "note": "It lowers its site's symmetry to the point group m. Another site or form lies close, and the other methods might prefer it. In HSE06, r²SCAN, TASK and LAK it has a moment.", "HSE06": 1.0, "r²SCAN": 1.0, "LAK": 1.0}, {"member": "V", "note": "In HSE06, r²SCAN, TASK and LAK it has a moment. In TASK its own states pin the Fermi level, so its carriers are a rough estimate, which is very sensitive to its bonds and the k-mesh. In HSE06, r²SCAN, TASK and LAK its effect on the Fermi level is uncertain. In LAK it mixes so much with the band that its mass is rough.", "HSE06": 1.0, "r²SCAN": 1.0, "LAK": 1.0}, {"member": "Mn", "note": "In HSE06, r²SCAN, TASK and LAK it has a moment. In HSE06, r²SCAN, TASK and LAK a band edge isn't well defined.", "HSE06": 0.0, "r²SCAN": 0.0, "LAK": 0.0}, {"member": "Ga", "HSE06": 1.0, "r²SCAN": 1.0, "LAK": 1.0}, {"member": "Ge", "note": "It lowers its site's symmetry to the point group m. In HSE06, r²SCAN, TASK and LAK a band edge isn't well defined.", "HSE06": 0.0, "r²SCAN": 0.0, "LAK": 0.0}, {"member": "As", "note": "It lowers its site's symmetry to the point group m. In HSE06, r²SCAN, TASK and LAK its effect on the Fermi level is uncertain. In HSE06, r²SCAN, TASK and LAK it mixes so much with the band that its mass is rough.", "HSE06": 1.0, "r²SCAN": 1.0, "LAK": 1.0}, {"member": "Sr", "HSE06": 0.0, "r²SCAN": 0.0, "LAK": 0.0}, {"member": "Y", "HSE06": 1.0, "r²SCAN": 1.0, "LAK": 1.0}, {"member": "Zr", "HSE06": 2.0, "r²SCAN": 2.0, "LAK": 2.0}, {"member": "Nb", "note": "In HSE06, r²SCAN, TASK and LAK it has a moment. In HSE06, r²SCAN, TASK and LAK its effect on the Fermi level is uncertain.", "HSE06": 1.0, "r²SCAN": 1.0, "LAK": 1.0}, {"member": "Mo", "note": "It lowers its site's symmetry to the point group m. Another site or form lies close, and the other methods might prefer it. In HSE06, r²SCAN, TASK and LAK it has a moment. In TASK its own states pin the Fermi level, so its carriers are a rough estimate, which is very sensitive to its bonds and the k-mesh. In HSE06, r²SCAN, TASK and LAK its effect on the Fermi level is uncertain. In HSE06 a band edge isn't well defined.", "HSE06": 1.0, "r²SCAN": 1.0, "LAK": 1.0}, {"member": "Cd", "HSE06": 0.0, "r²SCAN": 0.0, "LAK": 0.0}, {"member": "In", "note": "In HSE06, r²SCAN, TASK and LAK its effect on the Fermi level is uncertain.", "HSE06": 1.0, "r²SCAN": 1.0, "LAK": 1.0}, {"member": "Sn", "note": "In HSE06, r²SCAN, TASK and LAK a band edge isn't well defined.", "HSE06": 0.0, "r²SCAN": 0.0, "LAK": 0.0}, {"member": "Sb", "note": "It lowers its site's symmetry to the point group m. Another site or form lies close, and the other methods might prefer it. In HSE06 and TASK its carriers are neither clearly free nor clearly bound. In r²SCAN and LAK its effect on the Fermi level is uncertain. In HSE06 and TASK a band edge isn't well defined. In r²SCAN and LAK it mixes so much with the band that its mass is rough.", "r²SCAN": 1.0, "LAK": 1.0}, {"member": "La", "note": "In HSE06, r²SCAN, TASK and LAK its effect on the Fermi level is uncertain.", "HSE06": 1.0, "r²SCAN": 1.0, "LAK": 1.0}, {"member": "Ce", "note": "It lowers its site's symmetry to the point group m. Another site or form lies close, and the other methods might prefer it. In HSE06, r²SCAN, TASK and LAK it has a moment. In HSE06, r²SCAN, TASK and LAK its effect on the Fermi level is uncertain. In r²SCAN, TASK and LAK it mixes so much with the band that its mass is rough.", "HSE06": 1.0, "r²SCAN": 1.0, "LAK": 1.0}, {"member": "Lu", "HSE06": 1.0, "r²SCAN": 1.0, "LAK": 1.0}, {"member": "Hf", "note": "Another site or form lies close, and the other methods might prefer it. In HSE06, r²SCAN, TASK and LAK its effect on the Fermi level is uncertain.", "HSE06": 2.0, "r²SCAN": 2.0, "LAK": 2.0}, {"member": "Ta", "note": "It lowers its site's symmetry to the point group 1. Here the host is distorted throughout the cell, which changes its bands too. Another site or form lies close, and the other methods might prefer it. In HSE06, r²SCAN, TASK and LAK its carriers are neither clearly free nor clearly bound. In HSE06, r²SCAN, TASK and LAK a band edge isn't well defined."}, {"member": "Tl", "note": "In HSE06 it has a moment. In HSE06 and TASK its carriers are neither clearly free nor clearly bound. In HSE06 and TASK a band edge isn't well defined.", "r²SCAN": 1.0, "LAK": 1.0}, {"member": "Pb", "note": "In HSE06, r²SCAN, TASK and LAK a band edge isn't well defined.", "HSE06": 0.0, "r²SCAN": 0.0, "LAK": 0.0}, {"member": "Bi", "note": "In HSE06, r²SCAN and LAK its effect on the Fermi level is uncertain. In HSE06, r²SCAN and LAK it mixes so much with the band that its mass is rough.", "HSE06": 1.0, "r²SCAN": 1.0, "LAK": 1.0}]}, {"quantity": "the gap between the cell's own filled and empty bands, at the undoped lattice, in eV", "methods_and_checks": ["Plane-wave PAW calculations in VASP 6.6.1 (our patched build) of ordered supercells with the undoped lattice, on r²SCAN's structures (with rVV10 in a layered host), with no spin–orbit coupling. Our own script unfolds their bands onto the host's. It's over the k-points that were run, and counts the dopant's own bands. It's negative where they overlap, and isn't given where the carriers are clearly free or a band is partly filled."], "members": [{"member": "Be", "HSE06": 2.603, "r²SCAN": 1.349, "TASK": 2.187, "LAK": 1.569}, {"member": "B", "note": "In HSE06, r²SCAN, TASK and LAK its effect on the Fermi level is uncertain. In HSE06, r²SCAN, TASK and LAK it mixes so much with the band that its mass is rough."}, {"member": "Mg", "HSE06": 2.645, "r²SCAN": 1.372, "TASK": 2.23, "LAK": 1.598}, {"member": "Si", "note": "In HSE06, r²SCAN, TASK and LAK its effect on the Fermi level is uncertain."}, {"member": "P", "note": "It lowers its site's symmetry to the point group m. In HSE06, r²SCAN, TASK and LAK its effect on the Fermi level is uncertain. In HSE06 a band edge isn't well defined. In TASK it mixes so much with the band that its mass is rough."}, {"member": "Ca", "HSE06": 2.679, "r²SCAN": 1.402, "TASK": 2.244, "LAK": 1.628}, {"member": "Ti", "note": "It lowers its site's symmetry to the point group m. Another site or form lies close, and the other methods might prefer it. In HSE06, r²SCAN, TASK and LAK it has a moment."}, {"member": "V", "note": "In HSE06, r²SCAN, TASK and LAK it has a moment. In TASK its own states pin the Fermi level, so its carriers are a rough estimate, which is very sensitive to its bonds and the k-mesh. In HSE06, r²SCAN, TASK and LAK its effect on the Fermi level is uncertain. In LAK it mixes so much with the band that its mass is rough."}, {"member": "Mn", "note": "In HSE06, r²SCAN, TASK and LAK it has a moment. In HSE06, r²SCAN, TASK and LAK a band edge isn't well defined.", "HSE06": 1.607, "r²SCAN": 0.13, "TASK": 1.125, "LAK": 0.38}, {"member": "Ge", "note": "It lowers its site's symmetry to the point group m. In HSE06, r²SCAN, TASK and LAK a band edge isn't well defined.", "HSE06": 2.005, "r²SCAN": 1.299, "TASK": 1.945, "LAK": 1.436}, {"member": "As", "note": "It lowers its site's symmetry to the point group m. In HSE06, r²SCAN, TASK and LAK its effect on the Fermi level is uncertain. In HSE06, r²SCAN, TASK and LAK it mixes so much with the band that its mass is rough."}, {"member": "Sr", "HSE06": 2.615, "r²SCAN": 1.342, "TASK": 2.168, "LAK": 1.57}, {"member": "Nb", "note": "In HSE06, r²SCAN, TASK and LAK it has a moment. In HSE06, r²SCAN, TASK and LAK its effect on the Fermi level is uncertain."}, {"member": "Mo", "note": "It lowers its site's symmetry to the point group m. Another site or form lies close, and the other methods might prefer it. In HSE06, r²SCAN, TASK and LAK it has a moment. In TASK its own states pin the Fermi level, so its carriers are a rough estimate, which is very sensitive to its bonds and the k-mesh. In HSE06, r²SCAN, TASK and LAK its effect on the Fermi level is uncertain. In HSE06 a band edge isn't well defined."}, {"member": "Cd", "HSE06": 2.373, "r²SCAN": 1.115, "TASK": 1.925, "LAK": 1.347}, {"member": "In", "note": "In HSE06, r²SCAN, TASK and LAK its effect on the Fermi level is uncertain."}, {"member": "Sn", "note": "In HSE06, r²SCAN, TASK and LAK a band edge isn't well defined.", "HSE06": 1.51, "r²SCAN": 0.839, "TASK": 1.495, "LAK": 0.979}, {"member": "Sb", "note": "It lowers its site's symmetry to the point group m. Another site or form lies close, and the other methods might prefer it. In HSE06 and TASK its carriers are neither clearly free nor clearly bound. In r²SCAN and LAK its effect on the Fermi level is uncertain. In HSE06 and TASK a band edge isn't well defined. In r²SCAN and LAK it mixes so much with the band that its mass is rough."}, {"member": "La", "note": "In HSE06, r²SCAN, TASK and LAK its effect on the Fermi level is uncertain."}, {"member": "Ce", "note": "It lowers its site's symmetry to the point group m. Another site or form lies close, and the other methods might prefer it. In HSE06, r²SCAN, TASK and LAK it has a moment. In HSE06, r²SCAN, TASK and LAK its effect on the Fermi level is uncertain. In r²SCAN, TASK and LAK it mixes so much with the band that its mass is rough."}, {"member": "Hf", "note": "Another site or form lies close, and the other methods might prefer it. In HSE06, r²SCAN, TASK and LAK its effect on the Fermi level is uncertain."}, {"member": "Ta", "note": "It lowers its site's symmetry to the point group 1. Here the host is distorted throughout the cell, which changes its bands too. Another site or form lies close, and the other methods might prefer it. In HSE06, r²SCAN, TASK and LAK its carriers are neither clearly free nor clearly bound. In HSE06, r²SCAN, TASK and LAK a band edge isn't well defined."}, {"member": "Tl", "note": "In HSE06 it has a moment. In HSE06 and TASK its carriers are neither clearly free nor clearly bound. In HSE06 and TASK a band edge isn't well defined."}, {"member": "Pb", "note": "In HSE06, r²SCAN, TASK and LAK a band edge isn't well defined.", "HSE06": 2.199, "r²SCAN": 1.415, "TASK": 2.111, "LAK": 1.611}, {"member": "Bi", "note": "In HSE06, r²SCAN and LAK its effect on the Fermi level is uncertain. In HSE06, r²SCAN and LAK it mixes so much with the band that its mass is rough."}], "agreement": {"margin": 0.01, "all methods": {"on_each_member's_sign": {"agree": 9, "disagree": 0}, "on_each_pair's_order": {"agree": 28, "disagree": 8}}, "r²SCAN against HSE06": {"on_each_member's_sign": {"agree": 9, "disagree": 0}, "on_each_pair's_order": {"agree": 28, "disagree": 7, "too_close_to_tell": 1}, "mean_difference": -1.11, "mean_absolute_difference_as_percent_of_the_mean_size": 49.3, "mean_absolute_difference_in_changes_between_members_as_percent_of_their_mean_size": 63.0}, "TASK against HSE06": {"on_each_member's_sign": {"agree": 9, "disagree": 0}, "on_each_pair's_order": {"agree": 32, "disagree": 4}, "mean_difference": -0.312, "mean_absolute_difference_as_percent_of_the_mean_size": 13.9, "mean_absolute_difference_in_changes_between_members_as_percent_of_their_mean_size": 40.0}, "LAK against HSE06": {"on_each_member's_sign": {"agree": 9, "disagree": 0}, "on_each_pair's_order": {"agree": 29, "disagree": 6, "too_close_to_tell": 1}, "mean_difference": -0.902, "mean_absolute_difference_as_percent_of_the_mean_size": 40.1, "mean_absolute_difference_in_changes_between_members_as_percent_of_their_mean_size": 54.9}}}, {"quantity": "the change in the gap between the host's band edges, at the undoped lattice, in eV", "methods_and_checks": ["Plane-wave PAW calculations in VASP 6.6.1 (our patched build) of ordered supercells with the undoped lattice, on r²SCAN's structures (with rVV10 in a layered host), with no spin–orbit coupling. Our own script unfolds their bands onto the host's. None of these functionals has the carriers' dynamical screening, which narrows a real doped crystal's gap, and only the hybrid has part of their exchange. The gap's narrowing by carriers missed our check: for Si in β-Ga₂O₃ and Zn in GaAs, HSE06 gave only about 12% of that inferred from measurements, and the meta-GGAs about 5%. For 11 isovalent dopants in tetrahedral hosts and In₂O₃, HSE06's change of gap, with the lattice free, always had the measured sign, and a median error of 0.02 eV, or 18% (15 to 34% in the meta-GGAs). It missed our check on the differences between one host's dopants. The array's shape matters. For 147 dopants in two shapes of cell, scaled to one concentration, r²SCAN's change of gap differed by a median of 0.012 eV (28% of it), and for one in ten by over 0.04 eV, or more than its own size. The edges are the host's own, at Γ and at Γ, and each is the mean of any states that the dopant splits, at one k-point of the cell. Its own states, a split-off one or another valley may lie further into the gap."], "members": [{"member": "Be", "HSE06": 0.089, "r²SCAN": 0.116, "TASK": 0.12, "LAK": 0.105}, {"member": "B", "note": "In HSE06, r²SCAN, TASK and LAK its effect on the Fermi level is uncertain. In HSE06, r²SCAN, TASK and LAK it mixes so much with the band that its mass is rough.", "HSE06": -0.424, "r²SCAN": -0.194, "TASK": -0.313, "LAK": -0.208}, {"member": "Mg", "HSE06": 0.131, "r²SCAN": 0.139, "TASK": 0.163, "LAK": 0.134}, {"member": "Al", "HSE06": -0.3, "r²SCAN": -0.078, "TASK": -0.151, "LAK": -0.066}, {"member": "Si", "note": "In HSE06, r²SCAN, TASK and LAK its effect on the Fermi level is uncertain.", "HSE06": -0.627, "r²SCAN": -0.302, "TASK": -0.433, "LAK": -0.293}, {"member": "P", "note": "It lowers its site's symmetry to the point group m. In HSE06, r²SCAN, TASK and LAK its effect on the Fermi level is uncertain. In HSE06 a band edge isn't well defined. In TASK it mixes so much with the band that its mass is rough.", "r²SCAN": 0.599, "TASK": 0.407, "LAK": 0.557}, {"member": "Ca", "HSE06": 0.165, "r²SCAN": 0.169, "TASK": 0.177, "LAK": 0.164}, {"member": "Sc", "HSE06": -0.184, "r²SCAN": 0.037, "TASK": -0.047, "LAK": 0.051}, {"member": "Ti", "note": "It lowers its site's symmetry to the point group m. Another site or form lies close, and the other methods might prefer it. In HSE06, r²SCAN, TASK and LAK it has a moment.", "HSE06": -0.187, "r²SCAN": 0.028, "TASK": -0.042, "LAK": 0.046}, {"member": "V", "note": "In HSE06, r²SCAN, TASK and LAK it has a moment. In TASK its own states pin the Fermi level, so its carriers are a rough estimate, which is very sensitive to its bonds and the k-mesh. In HSE06, r²SCAN, TASK and LAK its effect on the Fermi level is uncertain. In LAK it mixes so much with the band that its mass is rough.", "HSE06": -0.184, "r²SCAN": 0.031, "TASK": 0.011, "LAK": 0.046}, {"member": "Mn", "note": "In HSE06, r²SCAN, TASK and LAK it has a moment. In HSE06, r²SCAN, TASK and LAK a band edge isn't well defined."}, {"member": "Ga", "HSE06": -0.404, "r²SCAN": -0.187, "TASK": -0.273, "LAK": -0.172}, {"member": "Ge", "note": "It lowers its site's symmetry to the point group m. In HSE06, r²SCAN, TASK and LAK a band edge isn't well defined."}, {"member": "As", "note": "It lowers its site's symmetry to the point group m. In HSE06, r²SCAN, TASK and LAK its effect on the Fermi level is uncertain. In HSE06, r²SCAN, TASK and LAK it mixes so much with the band that its mass is rough.", "HSE06": 0.274, "r²SCAN": 0.505, "TASK": 0.361, "LAK": 0.494}, {"member": "Sr", "HSE06": 0.101, "r²SCAN": 0.11, "TASK": 0.1, "LAK": 0.106}, {"member": "Y", "HSE06": -0.216, "r²SCAN": 0.006, "TASK": -0.084, "LAK": 0.027}, {"member": "Zr", "HSE06": -0.527, "r²SCAN": -0.156, "TASK": -0.325, "LAK": -0.128}, {"member": "Nb", "note": "In HSE06, r²SCAN, TASK and LAK it has a moment. In HSE06, r²SCAN, TASK and LAK its effect on the Fermi level is uncertain.", "HSE06": -0.232, "r²SCAN": -0.017, "TASK": -0.12, "LAK": 0.007}, {"member": "Mo", "note": "It lowers its site's symmetry to the point group m. Another site or form lies close, and the other methods might prefer it. In HSE06, r²SCAN, TASK and LAK it has a moment. In TASK its own states pin the Fermi level, so its carriers are a rough estimate, which is very sensitive to its bonds and the k-mesh. In HSE06, r²SCAN, TASK and LAK its effect on the Fermi level is uncertain. In HSE06 a band edge isn't well defined.", "r²SCAN": -0.066, "TASK": -0.071, "LAK": -0.016}, {"member": "Cd", "HSE06": -0.141, "r²SCAN": -0.118, "TASK": -0.143, "LAK": -0.118}, {"member": "In", "note": "In HSE06, r²SCAN, TASK and LAK its effect on the Fermi level is uncertain.", "HSE06": -0.521, "r²SCAN": -0.3, "TASK": -0.415, "LAK": -0.288}, {"member": "Sn", "note": "In HSE06, r²SCAN, TASK and LAK a band edge isn't well defined."}, {"member": "Sb", "note": "It lowers its site's symmetry to the point group m. Another site or form lies close, and the other methods might prefer it. In HSE06 and TASK its carriers are neither clearly free nor clearly bound. In r²SCAN and LAK its effect on the Fermi level is uncertain. In HSE06 and TASK a band edge isn't well defined. In r²SCAN and LAK it mixes so much with the band that its mass is rough.", "r²SCAN": 0.691, "LAK": 0.679}, {"member": "La", "note": "In HSE06, r²SCAN, TASK and LAK its effect on the Fermi level is uncertain.", "HSE06": -0.21, "r²SCAN": 0.022, "TASK": -0.084, "LAK": 0.044}, {"member": "Ce", "note": "It lowers its site's symmetry to the point group m. Another site or form lies close, and the other methods might prefer it. In HSE06, r²SCAN, TASK and LAK it has a moment. In HSE06, r²SCAN, TASK and LAK its effect on the Fermi level is uncertain. In r²SCAN, TASK and LAK it mixes so much with the band that its mass is rough.", "HSE06": -0.192, "r²SCAN": 0.009, "TASK": -0.083, "LAK": 0.039}, {"member": "Lu", "HSE06": -0.236, "r²SCAN": -0.015, "TASK": -0.103, "LAK": 0.002}, {"member": "Hf", "note": "Another site or form lies close, and the other methods might prefer it. In HSE06, r²SCAN, TASK and LAK its effect on the Fermi level is uncertain.", "HSE06": -0.545, "r²SCAN": -0.163, "TASK": -0.382, "LAK": -0.151}, {"member": "Ta", "note": "It lowers its site's symmetry to the point group 1. Here the host is distorted throughout the cell, which changes its bands too. Another site or form lies close, and the other methods might prefer it. In HSE06, r²SCAN, TASK and LAK its carriers are neither clearly free nor clearly bound. In HSE06, r²SCAN, TASK and LAK a band edge isn't well defined."}, {"member": "Tl", "note": "In HSE06 it has a moment. In HSE06 and TASK its carriers are neither clearly free nor clearly bound. In HSE06 and TASK a band edge isn't well defined.", "r²SCAN": -0.691, "LAK": -0.754}, {"member": "Pb", "note": "In HSE06, r²SCAN, TASK and LAK a band edge isn't well defined."}, {"member": "Bi", "note": "In HSE06, r²SCAN and LAK its effect on the Fermi level is uncertain. In HSE06, r²SCAN and LAK it mixes so much with the band that its mass is rough.", "HSE06": 0.445, "r²SCAN": 0.599, "TASK": 0.434, "LAK": 0.588}], "agreement": {"margin": 0.01, "all methods": {"on_each_member's_sign": {"agree": 18, "disagree": 6, "too_close_to_tell": 2}, "on_each_pair's_order": {"agree": 286, "disagree": 21, "too_close_to_tell": 18}}, "LAK against r²SCAN": {"on_each_member's_sign": {"agree": 22, "disagree": 0, "too_close_to_tell": 4}, "on_each_pair's_order": {"agree": 308, "disagree": 0, "too_close_to_tell": 17}, "mean_difference": 0.00465, "mean_absolute_difference_as_percent_of_the_mean_size": 8.9, "mean_absolute_difference_in_changes_between_members_as_percent_of_their_mean_size": 7.6}, "TASK against r²SCAN": {"on_each_member's_sign": {"agree": 19, "disagree": 3, "too_close_to_tell": 2}, "on_each_pair's_order": {"agree": 252, "disagree": 9, "too_close_to_tell": 15}, "mean_difference": -0.0862, "mean_absolute_difference_as_percent_of_the_mean_size": 54.0, "mean_absolute_difference_in_changes_between_members_as_percent_of_their_mean_size": 29.4}, "HSE06 against r²SCAN": {"on_each_member's_sign": {"agree": 16, "disagree": 4, "too_close_to_tell": 2}, "on_each_pair's_order": {"agree": 200, "disagree": 15, "too_close_to_tell": 16}, "mean_difference": -0.189, "mean_absolute_difference_as_percent_of_the_mean_size": 126.2, "mean_absolute_difference_in_changes_between_members_as_percent_of_their_mean_size": 49.9}}}, {"quantity": "the change in the gap once the lattice is free, in eV", "methods_and_checks": ["Plane-wave PAW calculations in VASP 6.6.1 (our patched build) of ordered supercells with the undoped lattice, on r²SCAN's structures (with rVV10 in a layered host), with no spin–orbit coupling. Our own script unfolds their bands onto the host's. None of these functionals has the carriers' dynamical screening, which narrows a real doped crystal's gap, and only the hybrid has part of their exchange. The gap's narrowing by carriers missed our check: for Si in β-Ga₂O₃ and Zn in GaAs, HSE06 gave only about 12% of that inferred from measurements, and the meta-GGAs about 5%. For 11 isovalent dopants in tetrahedral hosts and In₂O₃, HSE06's change of gap, with the lattice free, always had the measured sign, and a median error of 0.02 eV, or 18% (15 to 34% in the meta-GGAs). It missed our check on the differences between one host's dopants. The array's shape matters. For 147 dopants in two shapes of cell, scaled to one concentration, r²SCAN's change of gap differed by a median of 0.012 eV (28% of it), and for one in ten by over 0.04 eV, or more than its own size. The edges are the host's own, at Γ and at Γ, and each is the mean of any states that the dopant splits, at one k-point of the cell. Its own states, a split-off one or another valley may lie further into the gap. To that is added the undoped host's change of gap, in r²SCAN, under the strain that would free the doped cell."], "members": [{"member": "Be", "HSE06": 0.132, "r²SCAN": 0.159, "TASK": 0.163, "LAK": 0.148}, {"member": "B", "note": "In HSE06, r²SCAN, TASK and LAK its effect on the Fermi level is uncertain. In HSE06, r²SCAN, TASK and LAK it mixes so much with the band that its mass is rough.", "HSE06": -0.374, "r²SCAN": -0.144, "TASK": -0.263, "LAK": -0.158}, {"member": "Mg", "HSE06": 0.135, "r²SCAN": 0.143, "TASK": 0.166, "LAK": 0.137}, {"member": "Al", "HSE06": -0.302, "r²SCAN": -0.08, "TASK": -0.153, "LAK": -0.068}, {"member": "Si", "note": "In HSE06, r²SCAN, TASK and LAK its effect on the Fermi level is uncertain.", "HSE06": -0.631, "r²SCAN": -0.306, "TASK": -0.437, "LAK": -0.297}, {"member": "P", "note": "It lowers its site's symmetry to the point group m. In HSE06, r²SCAN, TASK and LAK its effect on the Fermi level is uncertain. In HSE06 a band edge isn't well defined. In TASK it mixes so much with the band that its mass is rough.", "r²SCAN": 0.614, "TASK": 0.422, "LAK": 0.573}, {"member": "Ca", "HSE06": 0.13, "r²SCAN": 0.135, "TASK": 0.142, "LAK": 0.129}, {"member": "Sc", "HSE06": -0.21, "r²SCAN": 0.011, "TASK": -0.073, "LAK": 0.025}, {"member": "Ti", "note": "It lowers its site's symmetry to the point group m. Another site or form lies close, and the other methods might prefer it. In HSE06, r²SCAN, TASK and LAK it has a moment.", "HSE06": -0.202, "r²SCAN": 0.014, "TASK": -0.057, "LAK": 0.031}, {"member": "V", "note": "In HSE06, r²SCAN, TASK and LAK it has a moment. In TASK its own states pin the Fermi level, so its carriers are a rough estimate, which is very sensitive to its bonds and the k-mesh. In HSE06, r²SCAN, TASK and LAK its effect on the Fermi level is uncertain. In LAK it mixes so much with the band that its mass is rough.", "HSE06": -0.2, "r²SCAN": 0.015, "TASK": -0.006, "LAK": 0.03}, {"member": "Mn", "note": "In HSE06, r²SCAN, TASK and LAK it has a moment. In HSE06, r²SCAN, TASK and LAK a band edge isn't well defined."}, {"member": "Ga", "HSE06": -0.419, "r²SCAN": -0.201, "TASK": -0.287, "LAK": -0.186}, {"member": "Ge", "note": "It lowers its site's symmetry to the point group m. In HSE06, r²SCAN, TASK and LAK a band edge isn't well defined."}, {"member": "As", "note": "It lowers its site's symmetry to the point group m. In HSE06, r²SCAN, TASK and LAK its effect on the Fermi level is uncertain. In HSE06, r²SCAN, TASK and LAK it mixes so much with the band that its mass is rough.", "HSE06": 0.27, "r²SCAN": 0.501, "TASK": 0.357, "LAK": 0.49}, {"member": "Sr", "HSE06": 0.04, "r²SCAN": 0.05, "TASK": 0.04, "LAK": 0.046}, {"member": "Y", "HSE06": -0.259, "r²SCAN": -0.037, "TASK": -0.127, "LAK": -0.016}, {"member": "Zr", "HSE06": -0.567, "r²SCAN": -0.197, "TASK": -0.365, "LAK": -0.169}, {"member": "Nb", "note": "In HSE06, r²SCAN, TASK and LAK it has a moment. In HSE06, r²SCAN, TASK and LAK its effect on the Fermi level is uncertain.", "HSE06": -0.24, "r²SCAN": -0.025, "TASK": -0.127, "LAK": 0.0}, {"member": "Mo", "note": "It lowers its site's symmetry to the point group m. Another site or form lies close, and the other methods might prefer it. In HSE06, r²SCAN, TASK and LAK it has a moment. In TASK its own states pin the Fermi level, so its carriers are a rough estimate, which is very sensitive to its bonds and the k-mesh. In HSE06, r²SCAN, TASK and LAK its effect on the Fermi level is uncertain. In HSE06 a band edge isn't well defined.", "r²SCAN": -0.057, "TASK": -0.062, "LAK": -0.007}, {"member": "Cd", "HSE06": -0.172, "r²SCAN": -0.149, "TASK": -0.174, "LAK": -0.149}, {"member": "In", "note": "In HSE06, r²SCAN, TASK and LAK its effect on the Fermi level is uncertain.", "HSE06": -0.562, "r²SCAN": -0.341, "TASK": -0.456, "LAK": -0.328}, {"member": "Sn", "note": "In HSE06, r²SCAN, TASK and LAK a band edge isn't well defined."}, {"member": "Sb", "note": "It lowers its site's symmetry to the point group m. Another site or form lies close, and the other methods might prefer it. In HSE06 and TASK its carriers are neither clearly free nor clearly bound. In r²SCAN and LAK its effect on the Fermi level is uncertain. In HSE06 and TASK a band edge isn't well defined. In r²SCAN and LAK it mixes so much with the band that its mass is rough.", "r²SCAN": 0.657, "LAK": 0.644}, {"member": "La", "note": "In HSE06, r²SCAN, TASK and LAK its effect on the Fermi level is uncertain.", "HSE06": -0.277, "r²SCAN": -0.046, "TASK": -0.152, "LAK": -0.024}, {"member": "Lu", "HSE06": -0.271, "r²SCAN": -0.05, "TASK": -0.138, "LAK": -0.033}, {"member": "Hf", "note": "Another site or form lies close, and the other methods might prefer it. In HSE06, r²SCAN, TASK and LAK its effect on the Fermi level is uncertain.", "HSE06": -0.581, "r²SCAN": -0.199, "TASK": -0.418, "LAK": -0.187}, {"member": "Ta", "note": "It lowers its site's symmetry to the point group 1. Here the host is distorted throughout the cell, which changes its bands too. Another site or form lies close, and the other methods might prefer it. In HSE06, r²SCAN, TASK and LAK its carriers are neither clearly free nor clearly bound. In HSE06, r²SCAN, TASK and LAK a band edge isn't well defined."}, {"member": "Tl", "note": "In HSE06 it has a moment. In HSE06 and TASK its carriers are neither clearly free nor clearly bound. In HSE06 and TASK a band edge isn't well defined.", "r²SCAN": -0.745, "LAK": -0.809}, {"member": "Pb", "note": "In HSE06, r²SCAN, TASK and LAK a band edge isn't well defined."}, {"member": "Bi", "note": "In HSE06, r²SCAN and LAK its effect on the Fermi level is uncertain. In HSE06, r²SCAN and LAK it mixes so much with the band that its mass is rough.", "HSE06": 0.371, "r²SCAN": 0.525, "TASK": 0.36, "LAK": 0.514}], "agreement": {"margin": 0.01, "all methods": {"on_each_member's_sign": {"agree": 20, "disagree": 3, "too_close_to_tell": 2}, "on_each_pair's_order": {"agree": 268, "disagree": 15, "too_close_to_tell": 17}}, "LAK against r²SCAN": {"on_each_member's_sign": {"agree": 23, "disagree": 0, "too_close_to_tell": 2}, "on_each_pair's_order": {"agree": 286, "disagree": 1, "too_close_to_tell": 13}, "mean_difference": 0.00356, "mean_absolute_difference_as_percent_of_the_mean_size": 8.4, "mean_absolute_difference_in_changes_between_members_as_percent_of_their_mean_size": 7.4}, "TASK against r²SCAN": {"on_each_member's_sign": {"agree": 20, "disagree": 2, "too_close_to_tell": 1}, "on_each_pair's_order": {"agree": 233, "disagree": 4, "too_close_to_tell": 16}, "mean_difference": -0.0861, "mean_absolute_difference_as_percent_of_the_mean_size": 51.2, "mean_absolute_difference_in_changes_between_members_as_percent_of_their_mean_size": 29.2}, "HSE06 against r²SCAN": {"on_each_member's_sign": {"agree": 18, "disagree": 3}, "on_each_pair's_order": {"agree": 187, "disagree": 10, "too_close_to_tell": 13}, "mean_difference": -0.189, "mean_absolute_difference_as_percent_of_the_mean_size": 119.2, "mean_absolute_difference_in_changes_between_members_as_percent_of_their_mean_size": 50.2}}}, {"quantity": "the lattice's mean linear strain over the dopants' density, in Å³", "methods_and_checks": ["r²SCAN in VASP 6.6.1 (our patched build): the stress of an ordered supercell, relaxed at the undoped lattice, over the host's stiffness. Against measured lattices, for 17 dopants in Si, Ge, diamond, GaAs, GaSb and two oxides, the median error in the strain over the dopants' density was 0.25 Å³, or 9%, with every sign right, which passed our check. In those oxides, Nb's in SrTiO₃ was 1% too large, and Sn's in In₂O₃ 37% too small. It has no layered host."], "members": [{"member": "Be", "r²SCAN": -3.73}, {"member": "B", "note": "In HSE06, r²SCAN, TASK and LAK its effect on the Fermi level is uncertain. In HSE06, r²SCAN, TASK and LAK it mixes so much with the band that its mass is rough.", "r²SCAN": -3.99}, {"member": "Mg", "r²SCAN": -0.09}, {"member": "Al", "r²SCAN": -0.13}, {"member": "Si", "note": "In HSE06, r²SCAN, TASK and LAK its effect on the Fermi level is uncertain.", "r²SCAN": 0.69}, {"member": "P", "note": "It lowers its site's symmetry to the point group m. In HSE06, r²SCAN, TASK and LAK its effect on the Fermi level is uncertain. In HSE06 a band edge isn't well defined. In TASK it mixes so much with the band that its mass is rough.", "r²SCAN": -0.1}, {"member": "Ca", "r²SCAN": 3.06}, {"member": "Sc", "r²SCAN": 2.64}, {"member": "Ti", "note": "It lowers its site's symmetry to the point group m. Another site or form lies close, and the other methods might prefer it. In HSE06, r²SCAN, TASK and LAK it has a moment.", "r²SCAN": 1.91}, {"member": "V", "note": "In HSE06, r²SCAN, TASK and LAK it has a moment. In TASK its own states pin the Fermi level, so its carriers are a rough estimate, which is very sensitive to its bonds and the k-mesh. In HSE06, r²SCAN, TASK and LAK its effect on the Fermi level is uncertain. In LAK it mixes so much with the band that its mass is rough.", "r²SCAN": 1.48}, {"member": "Mn", "note": "In HSE06, r²SCAN, TASK and LAK it has a moment. In HSE06, r²SCAN, TASK and LAK a band edge isn't well defined.", "r²SCAN": 0.91}, {"member": "Ga", "r²SCAN": 0.92}, {"member": "Ge", "note": "It lowers its site's symmetry to the point group m. In HSE06, r²SCAN, TASK and LAK a band edge isn't well defined.", "r²SCAN": -0.08}, {"member": "As", "note": "It lowers its site's symmetry to the point group m. In HSE06, r²SCAN, TASK and LAK its effect on the Fermi level is uncertain. In HSE06, r²SCAN, TASK and LAK it mixes so much with the band that its mass is rough.", "r²SCAN": 1.31}, {"member": "Sr", "r²SCAN": 4.58}, {"member": "Y", "r²SCAN": 4.51}, {"member": "Zr", "r²SCAN": 4.78}, {"member": "Nb", "note": "In HSE06, r²SCAN, TASK and LAK it has a moment. In HSE06, r²SCAN, TASK and LAK its effect on the Fermi level is uncertain.", "r²SCAN": 2.86}, {"member": "Mo", "note": "It lowers its site's symmetry to the point group m. Another site or form lies close, and the other methods might prefer it. In HSE06, r²SCAN, TASK and LAK it has a moment. In TASK its own states pin the Fermi level, so its carriers are a rough estimate, which is very sensitive to its bonds and the k-mesh. In HSE06, r²SCAN, TASK and LAK its effect on the Fermi level is uncertain. In HSE06 a band edge isn't well defined.", "r²SCAN": 2.13}, {"member": "Cd", "r²SCAN": 2.55}, {"member": "In", "note": "In HSE06, r²SCAN, TASK and LAK its effect on the Fermi level is uncertain.", "r²SCAN": 3.33}, {"member": "Sn", "note": "In HSE06, r²SCAN, TASK and LAK a band edge isn't well defined.", "r²SCAN": 3.45}, {"member": "Sb", "note": "It lowers its site's symmetry to the point group m. Another site or form lies close, and the other methods might prefer it. In HSE06 and TASK its carriers are neither clearly free nor clearly bound. In r²SCAN and LAK its effect on the Fermi level is uncertain. In HSE06 and TASK a band edge isn't well defined. In r²SCAN and LAK it mixes so much with the band that its mass is rough.", "r²SCAN": 3.23}, {"member": "La", "note": "In HSE06, r²SCAN, TASK and LAK its effect on the Fermi level is uncertain.", "r²SCAN": 6.11}, {"member": "Lu", "r²SCAN": 3.68}, {"member": "Hf", "note": "Another site or form lies close, and the other methods might prefer it. In HSE06, r²SCAN, TASK and LAK its effect on the Fermi level is uncertain.", "r²SCAN": 4.54}, {"member": "Ta", "note": "It lowers its site's symmetry to the point group 1. Here the host is distorted throughout the cell, which changes its bands too. Another site or form lies close, and the other methods might prefer it. In HSE06, r²SCAN, TASK and LAK its carriers are neither clearly free nor clearly bound. In HSE06, r²SCAN, TASK and LAK a band edge isn't well defined.", "r²SCAN": 4.83}, {"member": "Tl", "note": "In HSE06 it has a moment. In HSE06 and TASK its carriers are neither clearly free nor clearly bound. In HSE06 and TASK a band edge isn't well defined.", "r²SCAN": 4.06}, {"member": "Pb", "note": "In HSE06, r²SCAN, TASK and LAK a band edge isn't well defined.", "r²SCAN": 4.31}, {"member": "Bi", "note": "In HSE06, r²SCAN and LAK its effect on the Fermi level is uncertain. In HSE06, r²SCAN and LAK it mixes so much with the band that its mass is rough.", "r²SCAN": 5.41}]}, {"quantity": "the scattering potential for electrons, in eV Å³", "methods_and_checks": ["Plane-wave PAW calculations in VASP 6.6.1 (our patched build) of ordered supercells with the undoped lattice, on r²SCAN's structures (with rVV10 in a layered host), with no spin–orbit coupling. Our own script unfolds their bands onto the host's. The array folds host states near the conduction edge onto each other, and the dopant's self-consistent potential mixes them. The scattering potential is the root-mean-square matrix element between those that first become nearly level, about 1.05 eV from the edge and 0.60 Å⁻¹ apart, times the cell's volume. Where a second band is nearly level at the same wavevector, the mean includes the element with it too, which may be zero by symmetry. In the Born approximation the rate of scattering between them goes as its square. It isn't a mobility, and says nothing of scattering between other states. It's left out where the dopant mixes them strongly with further levels. It hasn't been checked against measurements."], "members": [{"member": "Be", "HSE06": 37.0, "r²SCAN": 33.0, "TASK": 39.0, "LAK": 34.0}, {"member": "B", "note": "In HSE06, r²SCAN, TASK and LAK its effect on the Fermi level is uncertain. In HSE06, r²SCAN, TASK and LAK it mixes so much with the band that its mass is rough.", "HSE06": 92.0, "r²SCAN": 63.0, "TASK": 92.0, "LAK": 70.0}, {"member": "Mg", "HSE06": 23.0, "r²SCAN": 24.0, "TASK": 32.0, "LAK": 24.0}, {"member": "Al", "HSE06": 25.0, "r²SCAN": 14.0, "TASK": 16.0, "LAK": 16.0}, {"member": "Si", "note": "In HSE06, r²SCAN, TASK and LAK its effect on the Fermi level is uncertain.", "HSE06": 86.0, "r²SCAN": 50.0, "TASK": 70.0, "LAK": 57.0}, {"member": "P", "note": "It lowers its site's symmetry to the point group m. In HSE06, r²SCAN, TASK and LAK its effect on the Fermi level is uncertain. In HSE06 a band edge isn't well defined. In TASK it mixes so much with the band that its mass is rough.", "HSE06": 200.0, "r²SCAN": 170.0, "TASK": 180.0, "LAK": 170.0}, {"member": "Ca", "HSE06": 42.0, "r²SCAN": 38.0, "TASK": 50.0, "LAK": 39.0}, {"member": "Sc", "HSE06": 14.0, "r²SCAN": 17.0, "TASK": 21.0, "LAK": 16.0}, {"member": "Ti", "note": "It lowers its site's symmetry to the point group m. Another site or form lies close, and the other methods might prefer it. In HSE06, r²SCAN, TASK and LAK it has a moment.", "HSE06": 13.0, "r²SCAN": 20.0, "TASK": 24.0, "LAK": 18.0}, {"member": "V", "note": "In HSE06, r²SCAN, TASK and LAK it has a moment. In TASK its own states pin the Fermi level, so its carriers are a rough estimate, which is very sensitive to its bonds and the k-mesh. In HSE06, r²SCAN, TASK and LAK its effect on the Fermi level is uncertain. In LAK it mixes so much with the band that its mass is rough.", "HSE06": 15.0, "r²SCAN": 25.0, "TASK": 36.0, "LAK": 21.0}, {"member": "Mn", "note": "In HSE06, r²SCAN, TASK and LAK it has a moment. In HSE06, r²SCAN, TASK and LAK a band edge isn't well defined.", "HSE06": 21.0, "r²SCAN": 23.0, "TASK": 29.0, "LAK": 23.0}, {"member": "Ga", "HSE06": 59.0, "r²SCAN": 41.0, "TASK": 52.0, "LAK": 45.0}, {"member": "As", "note": "It lowers its site's symmetry to the point group m. In HSE06, r²SCAN, TASK and LAK its effect on the Fermi level is uncertain. In HSE06, r²SCAN, TASK and LAK it mixes so much with the band that its mass is rough.", "HSE06": 170.0, "r²SCAN": 150.0, "TASK": 160.0, "LAK": 150.0}, {"member": "Sr", "HSE06": 67.0, "r²SCAN": 57.0, "TASK": 73.0, "LAK": 61.0}, {"member": "Y", "HSE06": 42.0, "r²SCAN": 28.0, "TASK": 38.0, "LAK": 30.0}, {"member": "Zr", "HSE06": 35.0, "r²SCAN": 16.0, "TASK": 26.0, "LAK": 19.0}, {"member": "Nb", "note": "In HSE06, r²SCAN, TASK and LAK it has a moment. In HSE06, r²SCAN, TASK and LAK its effect on the Fermi level is uncertain.", "HSE06": 9.0, "r²SCAN": 11.0, "TASK": 17.0, "LAK": 11.0}, {"member": "Cd", "HSE06": 49.0, "r²SCAN": 42.0, "TASK": 53.0, "LAK": 45.0}, {"member": "In", "note": "In HSE06, r²SCAN, TASK and LAK its effect on the Fermi level is uncertain.", "HSE06": 120.0, "r²SCAN": 85.0, "TASK": 110.0, "LAK": 89.0}, {"member": "Sb", "note": "It lowers its site's symmetry to the point group m. Another site or form lies close, and the other methods might prefer it. In HSE06 and TASK its carriers are neither clearly free nor clearly bound. In r²SCAN and LAK its effect on the Fermi level is uncertain. In HSE06 and TASK a band edge isn't well defined. In r²SCAN and LAK it mixes so much with the band that its mass is rough.", "r²SCAN": 180.0, "LAK": 190.0}, {"member": "La", "note": "In HSE06, r²SCAN, TASK and LAK its effect on the Fermi level is uncertain.", "HSE06": 75.0, "r²SCAN": 53.0, "TASK": 66.0, "LAK": 55.0}, {"member": "Ce", "note": "It lowers its site's symmetry to the point group m. Another site or form lies close, and the other methods might prefer it. In HSE06, r²SCAN, TASK and LAK it has a moment. In HSE06, r²SCAN, TASK and LAK its effect on the Fermi level is uncertain. In r²SCAN, TASK and LAK it mixes so much with the band that its mass is rough.", "HSE06": 70.0, "r²SCAN": 55.0, "TASK": 65.0, "LAK": 58.0}, {"member": "Lu", "HSE06": 33.0, "r²SCAN": 20.0, "TASK": 28.0, "LAK": 22.0}, {"member": "Hf", "note": "Another site or form lies close, and the other methods might prefer it. In HSE06, r²SCAN, TASK and LAK its effect on the Fermi level is uncertain.", "HSE06": 52.0, "r²SCAN": 39.0, "TASK": 49.0, "LAK": 40.0}], "agreement": {"margin": 10.0, "all methods": {"on_each_member's_sign": {"agree": 23, "disagree": 0, "too_close_to_tell": 1}, "on_each_pair's_order": {"agree": 199, "disagree": 0, "too_close_to_tell": 77}}, "LAK against r²SCAN": {"on_each_member's_sign": {"agree": 24, "disagree": 0}, "on_each_pair's_order": {"agree": 207, "disagree": 0, "too_close_to_tell": 69}, "mean_difference": 2.04, "mean_absolute_difference_as_percent_of_the_mean_size": 5.0, "mean_absolute_difference_in_changes_between_members_as_percent_of_their_mean_size": 7.2}, "HSE06 against r²SCAN": {"on_each_member's_sign": {"agree": 22, "disagree": 0, "too_close_to_tell": 1}, "on_each_pair's_order": {"agree": 179, "disagree": 0, "too_close_to_tell": 74}, "mean_difference": 12.0, "mean_absolute_difference_as_percent_of_the_mean_size": 30.3, "mean_absolute_difference_in_changes_between_members_as_percent_of_their_mean_size": 39.4}, "TASK against r²SCAN": {"on_each_member's_sign": {"agree": 23, "disagree": 0}, "on_each_pair's_order": {"agree": 190, "disagree": 0, "too_close_to_tell": 63}, "mean_difference": 11.0, "mean_absolute_difference_as_percent_of_the_mean_size": 23.5, "mean_absolute_difference_in_changes_between_members_as_percent_of_their_mean_size": 17.3}}}, {"quantity": "the Fermi level's depth into the conduction band, in eV", "methods_and_checks": ["Plane-wave PAW calculations in VASP 6.6.1 (our patched build) of ordered supercells with the undoped lattice, on r²SCAN's structures (with rVV10 in a layered host), with no spin–orbit coupling. Our own script unfolds their bands onto the host's. The rise of the absorption edge, or of the Fermi level over the valence edge, missed our check: for 10 donors in oxides and GaN, HSE06's was always above the measured one, by a median of 0.24 eV, or 82%, and the meta-GGAs' by 0.23 to 0.29 eV. It had the right order in 39 of the 41 pairs of one lab's samples that differ by over 0.05 eV. Between two shapes of cell, for 120 donors and acceptors in r²SCAN, the dopant's effect on the Fermi level differed by a median of 0.006 eV (2% of its depth), and for one in ten by over 0.04 eV (9%). Its effect on the mass differed by under 4% of the mass for nine in ten."], "members": [{"member": "B", "note": "In HSE06, r²SCAN, TASK and LAK its effect on the Fermi level is uncertain. In HSE06, r²SCAN, TASK and LAK it mixes so much with the band that its mass is rough.", "HSE06": 1.615, "TASK": 1.483, "LAK": 1.54}, {"member": "Al", "HSE06": 1.807, "TASK": 1.684, "LAK": 1.698}, {"member": "Si", "note": "In HSE06, r²SCAN, TASK and LAK its effect on the Fermi level is uncertain.", "HSE06": 2.497, "TASK": 2.264, "LAK": 2.26}, {"member": "P", "note": "It lowers its site's symmetry to the point group m. In HSE06, r²SCAN, TASK and LAK its effect on the Fermi level is uncertain. In HSE06 a band edge isn't well defined. In TASK it mixes so much with the band that its mass is rough.", "HSE06": 1.371, "TASK": 1.274, "LAK": 1.256}, {"member": "Sc", "HSE06": 1.788, "TASK": 1.666, "LAK": 1.674}, {"member": "Ti", "note": "It lowers its site's symmetry to the point group m. Another site or form lies close, and the other methods might prefer it. In HSE06, r²SCAN, TASK and LAK it has a moment.", "HSE06": 1.762, "LAK": 1.648}, {"member": "V", "note": "In HSE06, r²SCAN, TASK and LAK it has a moment. In TASK its own states pin the Fermi level, so its carriers are a rough estimate, which is very sensitive to its bonds and the k-mesh. In HSE06, r²SCAN, TASK and LAK its effect on the Fermi level is uncertain. In LAK it mixes so much with the band that its mass is rough.", "HSE06": 1.74, "TASK": 1.474, "LAK": 1.606}, {"member": "Ga", "HSE06": 1.841, "TASK": 1.724, "LAK": 1.736}, {"member": "As", "note": "It lowers its site's symmetry to the point group m. In HSE06, r²SCAN, TASK and LAK its effect on the Fermi level is uncertain. In HSE06, r²SCAN, TASK and LAK it mixes so much with the band that its mass is rough.", "HSE06": 1.311, "TASK": 1.183, "LAK": 1.213}, {"member": "Y", "HSE06": 1.802, "TASK": 1.684, "LAK": 1.69}, {"member": "Zr", "HSE06": 2.488, "TASK": 2.276, "LAK": 2.245}, {"member": "Nb", "note": "In HSE06, r²SCAN, TASK and LAK it has a moment. In HSE06, r²SCAN, TASK and LAK its effect on the Fermi level is uncertain.", "HSE06": 1.765, "TASK": 1.645, "LAK": 1.658}, {"member": "Mo", "note": "It lowers its site's symmetry to the point group m. Another site or form lies close, and the other methods might prefer it. In HSE06, r²SCAN, TASK and LAK it has a moment. In TASK its own states pin the Fermi level, so its carriers are a rough estimate, which is very sensitive to its bonds and the k-mesh. In HSE06, r²SCAN, TASK and LAK its effect on the Fermi level is uncertain. In HSE06 a band edge isn't well defined.", "TASK": 1.49, "LAK": 1.638}, {"member": "In", "note": "In HSE06, r²SCAN, TASK and LAK its effect on the Fermi level is uncertain.", "HSE06": 1.764, "TASK": 1.64, "LAK": 1.672}, {"member": "Sb", "note": "It lowers its site's symmetry to the point group m. Another site or form lies close, and the other methods might prefer it. In HSE06 and TASK its carriers are neither clearly free nor clearly bound. In r²SCAN and LAK its effect on the Fermi level is uncertain. In HSE06 and TASK a band edge isn't well defined. In r²SCAN and LAK it mixes so much with the band that its mass is rough.", "LAK": 1.137}, {"member": "La", "note": "In HSE06, r²SCAN, TASK and LAK its effect on the Fermi level is uncertain.", "HSE06": 1.774, "TASK": 1.648, "LAK": 1.651}, {"member": "Ce", "note": "It lowers its site's symmetry to the point group m. Another site or form lies close, and the other methods might prefer it. In HSE06, r²SCAN, TASK and LAK it has a moment. In HSE06, r²SCAN, TASK and LAK its effect on the Fermi level is uncertain. In r²SCAN, TASK and LAK it mixes so much with the band that its mass is rough.", "HSE06": 1.751, "TASK": 1.61, "LAK": 1.619}, {"member": "Lu", "HSE06": 1.815, "TASK": 1.697, "LAK": 1.705}, {"member": "Hf", "note": "Another site or form lies close, and the other methods might prefer it. In HSE06, r²SCAN, TASK and LAK its effect on the Fermi level is uncertain.", "HSE06": 2.415, "TASK": 2.206, "LAK": 2.192}, {"member": "Bi", "note": "In HSE06, r²SCAN and LAK its effect on the Fermi level is uncertain. In HSE06, r²SCAN and LAK it mixes so much with the band that its mass is rough.", "HSE06": 1.044, "LAK": 0.989}]}, {"quantity": "the electrons' optical mass, in free electron masses", "methods_and_checks": ["Plane-wave PAW calculations in VASP 6.6.1 (our patched build) of ordered supercells with the undoped lattice, on r²SCAN's structures (with rVV10 in a layered host), with no spin–orbit coupling. Our own script unfolds their bands onto the host's. The masses missed our check against measured plasma energies: for 10 pairs of host and dopant, HSE06's median error was 32%, and the meta-GGAs' 19 to 34%. In HSE06, Mo in In₂O₃ got no mass, and counts as a miss. P in Ge was within 1%, Sn in In₂O₃ about 10% too light, C in GaAs 45% too heavy, and Nb in SrTiO₃ 65% too light. Two labs' masses for Al in ZnO themselves differ by a factor of 1.8. Between two shapes of cell, for 120 donors and acceptors in r²SCAN, the dopant's effect on the Fermi level differed by a median of 0.006 eV (2% of its depth), and for one in ten by over 0.04 eV (9%). Its effect on the mass differed by under 4% of the mass for nine in ten."], "members": [{"member": "B", "note": "In HSE06, r²SCAN, TASK and LAK its effect on the Fermi level is uncertain. In HSE06, r²SCAN, TASK and LAK it mixes so much with the band that its mass is rough.", "HSE06": 0.633, "r²SCAN": 0.695, "TASK": 0.679, "LAK": 0.693}, {"member": "Al", "HSE06": 0.538, "r²SCAN": 0.591, "TASK": 0.567, "LAK": 0.587}, {"member": "Si", "note": "In HSE06, r²SCAN, TASK and LAK its effect on the Fermi level is uncertain.", "HSE06": 0.657, "r²SCAN": 0.734, "TASK": 0.697, "LAK": 0.728}, {"member": "P", "note": "It lowers its site's symmetry to the point group m. In HSE06, r²SCAN, TASK and LAK its effect on the Fermi level is uncertain. In HSE06 a band edge isn't well defined. In TASK it mixes so much with the band that its mass is rough.", "HSE06": 0.601, "r²SCAN": 0.667, "TASK": 0.648, "LAK": 0.663}, {"member": "Sc", "HSE06": 0.537, "r²SCAN": 0.59, "TASK": 0.566, "LAK": 0.586}, {"member": "Ti", "note": "It lowers its site's symmetry to the point group m. Another site or form lies close, and the other methods might prefer it. In HSE06, r²SCAN, TASK and LAK it has a moment.", "HSE06": 0.547, "r²SCAN": 0.62, "LAK": 0.605}, {"member": "V", "note": "In HSE06, r²SCAN, TASK and LAK it has a moment. In TASK its own states pin the Fermi level, so its carriers are a rough estimate, which is very sensitive to its bonds and the k-mesh. In HSE06, r²SCAN, TASK and LAK its effect on the Fermi level is uncertain. In LAK it mixes so much with the band that its mass is rough.", "HSE06": 0.562, "r²SCAN": 0.647, "LAK": 0.659}, {"member": "Ga", "HSE06": 0.528, "r²SCAN": 0.582, "TASK": 0.555, "LAK": 0.577}, {"member": "As", "note": "It lowers its site's symmetry to the point group m. In HSE06, r²SCAN, TASK and LAK its effect on the Fermi level is uncertain. In HSE06, r²SCAN, TASK and LAK it mixes so much with the band that its mass is rough.", "HSE06": 0.623, "r²SCAN": 0.685, "TASK": 0.697, "LAK": 0.688}, {"member": "Y", "HSE06": 0.531, "r²SCAN": 0.583, "TASK": 0.556, "LAK": 0.579}, {"member": "Zr", "HSE06": 0.66, "r²SCAN": 0.739, "TASK": 0.711, "LAK": 0.739}, {"member": "Nb", "note": "In HSE06, r²SCAN, TASK and LAK it has a moment. In HSE06, r²SCAN, TASK and LAK its effect on the Fermi level is uncertain.", "HSE06": 0.547, "r²SCAN": 0.607, "TASK": 0.583, "LAK": 0.599}, {"member": "Mo", "note": "It lowers its site's symmetry to the point group m. Another site or form lies close, and the other methods might prefer it. In HSE06, r²SCAN, TASK and LAK it has a moment. In TASK its own states pin the Fermi level, so its carriers are a rough estimate, which is very sensitive to its bonds and the k-mesh. In HSE06, r²SCAN, TASK and LAK its effect on the Fermi level is uncertain. In HSE06 a band edge isn't well defined.", "HSE06": 0.603, "r²SCAN": 0.704, "LAK": 0.691}, {"member": "In", "note": "In HSE06, r²SCAN, TASK and LAK its effect on the Fermi level is uncertain.", "HSE06": 0.547, "r²SCAN": 0.608, "TASK": 0.582, "LAK": 0.601}, {"member": "Sb", "note": "It lowers its site's symmetry to the point group m. Another site or form lies close, and the other methods might prefer it. In HSE06 and TASK its carriers are neither clearly free nor clearly bound. In r²SCAN and LAK its effect on the Fermi level is uncertain. In HSE06 and TASK a band edge isn't well defined. In r²SCAN and LAK it mixes so much with the band that its mass is rough.", "r²SCAN": 0.738, "LAK": 0.74}, {"member": "La", "note": "In HSE06, r²SCAN, TASK and LAK its effect on the Fermi level is uncertain.", "HSE06": 0.532, "r²SCAN": 0.588, "TASK": 0.563, "LAK": 0.585}, {"member": "Ce", "note": "It lowers its site's symmetry to the point group m. Another site or form lies close, and the other methods might prefer it. In HSE06, r²SCAN, TASK and LAK it has a moment. In HSE06, r²SCAN, TASK and LAK its effect on the Fermi level is uncertain. In r²SCAN, TASK and LAK it mixes so much with the band that its mass is rough.", "HSE06": 0.54, "r²SCAN": 0.673, "TASK": 0.668, "LAK": 0.633}, {"member": "Lu", "HSE06": 0.532, "r²SCAN": 0.583, "TASK": 0.558, "LAK": 0.579}, {"member": "Hf", "note": "Another site or form lies close, and the other methods might prefer it. In HSE06, r²SCAN, TASK and LAK its effect on the Fermi level is uncertain.", "HSE06": 0.689, "r²SCAN": 0.773, "TASK": 0.736, "LAK": 0.766}, {"member": "Bi", "note": "In HSE06, r²SCAN and LAK its effect on the Fermi level is uncertain. In HSE06, r²SCAN and LAK it mixes so much with the band that its mass is rough.", "HSE06": 0.681, "r²SCAN": 0.736, "LAK": 0.749}], "agreement": {"margin": 0.06, "all methods": {"on_each_member's_sign": {"agree": 20, "disagree": 0}, "on_each_pair's_order": {"agree": 87, "disagree": 0, "too_close_to_tell": 103}}, "LAK against r²SCAN": {"on_each_member's_sign": {"agree": 20, "disagree": 0}, "on_each_pair's_order": {"agree": 99, "disagree": 0, "too_close_to_tell": 91}, "mean_difference": -0.0048, "mean_absolute_difference_as_percent_of_the_mean_size": 1.2, "mean_absolute_difference_in_changes_between_members_as_percent_of_their_mean_size": 13.9}, "HSE06 against r²SCAN": {"on_each_member's_sign": {"agree": 19, "disagree": 0}, "on_each_pair's_order": {"agree": 78, "disagree": 0, "too_close_to_tell": 93}, "mean_difference": -0.0693, "mean_absolute_difference_as_percent_of_the_mean_size": 10.6, "mean_absolute_difference_in_changes_between_members_as_percent_of_their_mean_size": 28.8}, "TASK against r²SCAN": {"on_each_member's_sign": {"agree": 15, "disagree": 0}, "on_each_pair's_order": {"agree": 57, "disagree": 0, "too_close_to_tell": 48}, "mean_difference": -0.0221, "mean_absolute_difference_as_percent_of_the_mean_size": 3.7, "mean_absolute_difference_in_changes_between_members_as_percent_of_their_mean_size": 16.2}}}, {"quantity": "the electrons' optical mass over that of the undoped host's rigid bands with as many, less one, in %", "methods_and_checks": ["Plane-wave PAW calculations in VASP 6.6.1 (our patched build) of ordered supercells with the undoped lattice, on r²SCAN's structures (with rVV10 in a layered host), with no spin–orbit coupling. Our own script unfolds their bands onto the host's. Between two shapes of cell, for 120 donors and acceptors in r²SCAN, the dopant's effect on the Fermi level differed by a median of 0.006 eV (2% of its depth), and for one in ten by over 0.04 eV (9%). Its effect on the mass differed by under 4% of the mass for nine in ten."], "members": [{"member": "B", "note": "In HSE06, r²SCAN, TASK and LAK its effect on the Fermi level is uncertain. In HSE06, r²SCAN, TASK and LAK it mixes so much with the band that its mass is rough.", "HSE06": 15.0, "r²SCAN": 19.0, "TASK": 22.0, "LAK": 20.0}, {"member": "Al", "HSE06": -2.0, "r²SCAN": 1.0, "TASK": 1.0, "LAK": 1.0}, {"member": "Si", "note": "In HSE06, r²SCAN, TASK and LAK its effect on the Fermi level is uncertain.", "HSE06": -1.0, "r²SCAN": 4.0, "TASK": 5.0, "LAK": 5.0}, {"member": "P", "note": "It lowers its site's symmetry to the point group m. In HSE06, r²SCAN, TASK and LAK its effect on the Fermi level is uncertain. In HSE06 a band edge isn't well defined. In TASK it mixes so much with the band that its mass is rough.", "HSE06": 9.0, "r²SCAN": 14.0, "TASK": 16.0, "LAK": 15.0}, {"member": "Sc", "HSE06": -2.0, "r²SCAN": 1.0, "TASK": 1.0, "LAK": 1.0}, {"member": "Ti", "note": "It lowers its site's symmetry to the point group m. Another site or form lies close, and the other methods might prefer it. In HSE06, r²SCAN, TASK and LAK it has a moment.", "HSE06": -1.0, "r²SCAN": 6.0, "LAK": 4.0}, {"member": "V", "note": "In HSE06, r²SCAN, TASK and LAK it has a moment. In TASK its own states pin the Fermi level, so its carriers are a rough estimate, which is very sensitive to its bonds and the k-mesh. In HSE06, r²SCAN, TASK and LAK its effect on the Fermi level is uncertain. In LAK it mixes so much with the band that its mass is rough.", "HSE06": 2.0, "r²SCAN": 11.0, "LAK": 14.0}, {"member": "Ga", "HSE06": -4.0, "r²SCAN": 0.0, "TASK": -1.0, "LAK": 0.0}, {"member": "As", "note": "It lowers its site's symmetry to the point group m. In HSE06, r²SCAN, TASK and LAK its effect on the Fermi level is uncertain. In HSE06, r²SCAN, TASK and LAK it mixes so much with the band that its mass is rough.", "HSE06": 13.0, "r²SCAN": 17.0, "TASK": 25.0, "LAK": 19.0}, {"member": "Y", "HSE06": -3.0, "r²SCAN": 0.0, "TASK": -1.0, "LAK": 0.0}, {"member": "Zr", "HSE06": -1.0, "r²SCAN": 5.0, "TASK": 7.0, "LAK": 6.0}, {"member": "Nb", "note": "In HSE06, r²SCAN, TASK and LAK it has a moment. In HSE06, r²SCAN, TASK and LAK its effect on the Fermi level is uncertain.", "HSE06": -1.0, "r²SCAN": 4.0, "TASK": 4.0, "LAK": 3.0}, {"member": "Mo", "note": "It lowers its site's symmetry to the point group m. Another site or form lies close, and the other methods might prefer it. In HSE06, r²SCAN, TASK and LAK it has a moment. In TASK its own states pin the Fermi level, so its carriers are a rough estimate, which is very sensitive to its bonds and the k-mesh. In HSE06, r²SCAN, TASK and LAK its effect on the Fermi level is uncertain. In HSE06 a band edge isn't well defined.", "HSE06": 9.0, "r²SCAN": 21.0, "LAK": 19.0}, {"member": "In", "note": "In HSE06, r²SCAN, TASK and LAK its effect on the Fermi level is uncertain.", "HSE06": -1.0, "r²SCAN": 4.0, "TASK": 4.0, "LAK": 4.0}, {"member": "Sb", "note": "It lowers its site's symmetry to the point group m. Another site or form lies close, and the other methods might prefer it. In HSE06 and TASK its carriers are neither clearly free nor clearly bound. In r²SCAN and LAK its effect on the Fermi level is uncertain. In HSE06 and TASK a band edge isn't well defined. In r²SCAN and LAK it mixes so much with the band that its mass is rough.", "r²SCAN": 26.0, "LAK": 28.0}, {"member": "La", "note": "In HSE06, r²SCAN, TASK and LAK its effect on the Fermi level is uncertain.", "HSE06": -3.0, "r²SCAN": 1.0, "TASK": 1.0, "LAK": 1.0}, {"member": "Ce", "note": "It lowers its site's symmetry to the point group m. Another site or form lies close, and the other methods might prefer it. In HSE06, r²SCAN, TASK and LAK it has a moment. In HSE06, r²SCAN, TASK and LAK its effect on the Fermi level is uncertain. In r²SCAN, TASK and LAK it mixes so much with the band that its mass is rough.", "HSE06": -2.0, "r²SCAN": 15.0, "TASK": 19.0, "LAK": 9.0}, {"member": "Lu", "HSE06": -3.0, "r²SCAN": 0.0, "TASK": 0.0, "LAK": 0.0}, {"member": "Hf", "note": "Another site or form lies close, and the other methods might prefer it. In HSE06, r²SCAN, TASK and LAK its effect on the Fermi level is uncertain.", "HSE06": 3.0, "r²SCAN": 10.0, "TASK": 10.0, "LAK": 10.0}, {"member": "Bi", "note": "In HSE06, r²SCAN and LAK its effect on the Fermi level is uncertain. In HSE06, r²SCAN and LAK it mixes so much with the band that its mass is rough.", "HSE06": 24.0, "r²SCAN": 26.0, "LAK": 29.0}], "agreement": {"margin": 8.0, "all methods": {"on_each_member's_sign": {"agree": 6, "disagree": 0, "too_close_to_tell": 14}, "on_each_pair's_order": {"agree": 76, "disagree": 0, "too_close_to_tell": 114}}, "LAK against r²SCAN": {"on_each_member's_sign": {"agree": 9, "disagree": 0, "too_close_to_tell": 11}, "on_each_pair's_order": {"agree": 92, "disagree": 0, "too_close_to_tell": 98}, "mean_difference": 0.15, "mean_absolute_difference_as_percent_of_the_mean_size": 13.5, "mean_absolute_difference_in_changes_between_members_as_percent_of_their_mean_size": 20.3}, "HSE06 against r²SCAN": {"on_each_member's_sign": {"agree": 5, "disagree": 0, "too_close_to_tell": 14}, "on_each_pair's_order": {"agree": 60, "disagree": 0, "too_close_to_tell": 111}, "mean_difference": -5.68, "mean_absolute_difference_as_percent_of_the_mean_size": 67.9, "mean_absolute_difference_in_changes_between_members_as_percent_of_their_mean_size": 39.0}, "TASK against r²SCAN": {"on_each_member's_sign": {"agree": 5, "disagree": 0, "too_close_to_tell": 10}, "on_each_pair's_order": {"agree": 47, "disagree": 0, "too_close_to_tell": 58}, "mean_difference": 1.2, "mean_absolute_difference_as_percent_of_the_mean_size": null, "mean_absolute_difference_in_changes_between_members_as_percent_of_their_mean_size": null}}}, {"quantity": "the rise of the vertical absorption edge with electrons, at the undoped lattice, in eV", "methods_and_checks": ["Plane-wave PAW calculations in VASP 6.6.1 (our patched build) of ordered supercells with the undoped lattice, on r²SCAN's structures (with rVV10 in a layered host), with no spin–orbit coupling. Our own script unfolds their bands onto the host's. None of these functionals has the carriers' dynamical screening, which narrows a real doped crystal's gap, and only the hybrid has part of their exchange. The rise of the absorption edge, or of the Fermi level over the valence edge, missed our check: for 10 donors in oxides and GaN, HSE06's was always above the measured one, by a median of 0.24 eV, or 82%, and the meta-GGAs' by 0.23 to 0.29 eV. It had the right order in 39 of the 41 pairs of one lab's samples that differ by over 0.05 eV."], "members": [{"member": "B", "note": "In HSE06, r²SCAN, TASK and LAK its effect on the Fermi level is uncertain. In HSE06, r²SCAN, TASK and LAK it mixes so much with the band that its mass is rough.", "HSE06": 1.426, "r²SCAN": 1.613, "LAK": 1.556}, {"member": "Al", "HSE06": 1.742, "r²SCAN": 1.881, "LAK": 1.857}, {"member": "Si", "note": "In HSE06, r²SCAN, TASK and LAK its effect on the Fermi level is uncertain.", "HSE06": 2.227, "r²SCAN": 2.336, "LAK": 2.31}, {"member": "P", "note": "It lowers its site's symmetry to the point group m. In HSE06, r²SCAN, TASK and LAK its effect on the Fermi level is uncertain. In HSE06 a band edge isn't well defined. In TASK it mixes so much with the band that its mass is rough.", "r²SCAN": 2.07, "LAK": 2.037}, {"member": "Sc", "HSE06": 1.839, "r²SCAN": 1.969, "LAK": 1.95}, {"member": "Ti", "note": "It lowers its site's symmetry to the point group m. Another site or form lies close, and the other methods might prefer it. In HSE06, r²SCAN, TASK and LAK it has a moment.", "HSE06": 1.797, "r²SCAN": 1.938, "LAK": 1.916}, {"member": "V", "note": "In HSE06, r²SCAN, TASK and LAK it has a moment. In TASK its own states pin the Fermi level, so its carriers are a rough estimate, which is very sensitive to its bonds and the k-mesh. In HSE06, r²SCAN, TASK and LAK its effect on the Fermi level is uncertain. In LAK it mixes so much with the band that its mass is rough.", "HSE06": 1.77, "r²SCAN": 1.891, "LAK": 1.865}, {"member": "Ga", "HSE06": 1.672, "r²SCAN": 1.811, "LAK": 1.788}, {"member": "As", "note": "It lowers its site's symmetry to the point group m. In HSE06, r²SCAN, TASK and LAK its effect on the Fermi level is uncertain. In HSE06, r²SCAN, TASK and LAK it mixes so much with the band that its mass is rough.", "HSE06": 1.82, "r²SCAN": 1.96, "LAK": 1.931}, {"member": "Y", "HSE06": 1.822, "r²SCAN": 1.957, "LAK": 1.942}, {"member": "Zr", "HSE06": 2.32, "r²SCAN": 2.467, "LAK": 2.46}, {"member": "Nb", "note": "In HSE06, r²SCAN, TASK and LAK it has a moment. In HSE06, r²SCAN, TASK and LAK its effect on the Fermi level is uncertain.", "HSE06": 1.741, "r²SCAN": 1.895, "LAK": 1.878}, {"member": "Mo", "note": "It lowers its site's symmetry to the point group m. Another site or form lies close, and the other methods might prefer it. In HSE06, r²SCAN, TASK and LAK it has a moment. In TASK its own states pin the Fermi level, so its carriers are a rough estimate, which is very sensitive to its bonds and the k-mesh. In HSE06, r²SCAN, TASK and LAK its effect on the Fermi level is uncertain. In HSE06 a band edge isn't well defined.", "HSE06": 1.684, "r²SCAN": 1.859, "LAK": 1.834}, {"member": "In", "note": "In HSE06, r²SCAN, TASK and LAK its effect on the Fermi level is uncertain.", "HSE06": 1.478, "r²SCAN": 1.635, "LAK": 1.609}, {"member": "Sb", "note": "It lowers its site's symmetry to the point group m. Another site or form lies close, and the other methods might prefer it. In HSE06 and TASK its carriers are neither clearly free nor clearly bound. In r²SCAN and LAK its effect on the Fermi level is uncertain. In HSE06 and TASK a band edge isn't well defined. In r²SCAN and LAK it mixes so much with the band that its mass is rough.", "r²SCAN": 2.063, "LAK": 2.04}, {"member": "La", "note": "In HSE06, r²SCAN, TASK and LAK its effect on the Fermi level is uncertain.", "HSE06": 1.799, "r²SCAN": 1.934, "LAK": 1.919}, {"member": "Ce", "note": "It lowers its site's symmetry to the point group m. Another site or form lies close, and the other methods might prefer it. In HSE06, r²SCAN, TASK and LAK it has a moment. In HSE06, r²SCAN, TASK and LAK its effect on the Fermi level is uncertain. In r²SCAN, TASK and LAK it mixes so much with the band that its mass is rough.", "HSE06": 1.777, "r²SCAN": 1.884, "LAK": 1.874}, {"member": "Lu", "HSE06": 1.814, "r²SCAN": 1.949, "LAK": 1.932}, {"member": "Hf", "note": "Another site or form lies close, and the other methods might prefer it. In HSE06, r²SCAN, TASK and LAK its effect on the Fermi level is uncertain.", "HSE06": 2.228, "r²SCAN": 2.405, "LAK": 2.384}, {"member": "Bi", "note": "In HSE06, r²SCAN and LAK its effect on the Fermi level is uncertain. In HSE06, r²SCAN and LAK it mixes so much with the band that its mass is rough.", "HSE06": 1.724, "r²SCAN": 1.838, "LAK": 1.801}]}]}